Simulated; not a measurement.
{"formula": "RbMnSe2", "space_group": "I-4m2", "property": "magnetic moments under pressure", "method": {"name": "r²SCAN+rVV10, from cells of slightly less and more volume with the shape and atoms relaxed, at 0 K", "program": "dft", "known_error": "In our tests of r²SCAN on three strongly magnetic metals, the net moment's fall with pressure was within 12% of the measured one in two of them, but three times too small in YFe₂, and in 29 crystals whose d ln m/d ln V was 1 or more, another meta-GGA found no magnetic order in half, and typically differed by a factor of two in the rest."}, "notes": ["The remaining notes are on the crystal's structure and ground state.", "A real form can lie above another if it is made at high pressure or temperature. DFT can also misrank two forms, as r²SCAN puts rutile above anatase, and hcp Co above bcc.", "Without a U, r²SCAN+rVV10 can turn an insulating sulfide or selenide with moments into a metal, as r²SCAN did GaV₄S₈ in our tests, though most such metals had no gap in HSE06 either.", "r²SCAN+rVV10 can give a metal moments that are too large, or that the real one lacks, and can choose the wrong order."], "caution": "The crystal's structure or ground state is in some doubt; see the notes after the results.", "structure": {"cell": {"a": 3.929, "c": 14.347}, "sites": [["Rb", "2a", 0, 0, 0], ["Mn", "2c", 0, 0.5, 0.25], ["Se", "4e", 0, 0, 0.3516]], "relaxed_in": "r²SCAN+rVV10", "starting_structure": "a calculated one from the Materials Project"}, "values": {"log_moment_slope_with_log_volume": 0.33, "hydrostatic_bulk_modulus_GPa": 32.7}, "ground_state": {"method": "r²SCAN+rVV10", "program": "dft", "energy_above_hull_meV_per_atom": 130, "magnetic_order": "ferromagnetic"}, "notes_on_the_results": {"notes": ["With 2% less and more volume (steps of 0.02 in ln V), and the shape and atoms relaxed, in the same magnetic order, the pressure changes by +0.69 and −0.62 GPa, which is a bulk modulus of 32.7 GPa. Each 1% of volume changes a by 0.38% and c by 0.24%.", "The integral of the spin density's size, which is 1.18 μB per atom, changes by −0.67% when squeezed and by +0.66% when stretched, so d ln m/d ln V is 0.33. The net moment doesn't change.", "The remaining notes are on the crystal's structure and ground state.", "Another structure of this formula, one built by analogy with a form of RbFeSe₂, in space group C2/c, lies 46 meV per atom below the crystal.", "The Mn ions lie on a symmetry axis and, by a rough count from the net moment, may have their d level partly filled, and no run started from a Jahn–Teller distortion that alternates from ion to ion. So r²SCAN+rVV10 could have missed a gap that needs such a distortion, or an order of the orbitals or charges."]}, "run_times": {"this_property": ["r²SCAN+rVV10 relaxation in a fixed cell, 7 runs (4 atoms, 1,944 k-points, spin-polarised): from 16 s (1 step) to 32 s (3 steps) on 16 vCPUs (AMD EPYC), summing to 2.6 min."]}}